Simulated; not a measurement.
{"material": "amorphous Mg₀.₈Al₀.₂O₁.₁ on Si", "family": "amorphous insulators on silicon, germanium and other cubic channels", "design": {"channel": "Si", "host": "Mg", "guest": "Al", "share": 0.2, "nitrogen": 0}, "what": "one periodic stack of amorphous Mg₀.₈Al₀.₂O₁.₁ and Si(001), with two interfaces", "formula": "Al14Mg56O93Si88", "method": "A stack is periodic, with two abrupt interfaces on Si(001), and has no native oxide, interlayer, hydrogen or fixed charge. The insulator has just enough extra anions to take the electrons of the faces' cut bonds. The insulator was melted and quenched between the faces by the learned potential PET-MAD, with every mass set to 25 u, under restraints that keep the channel whole, its back bonds free of anions, the anions apart and the film unpolarised. Then r²SCAN relaxed it for up to about eight steps at one k-point, with the channel's inner planes held, and lined up the two sides by the potentials at their atoms. The insulator's edges are medians over 6 cells of the glass alone, which PET-MAD quenched and r²SCAN relaxed. They are from PBE0 with 1/ε∞ of exact exchange, in one snapshot of PET-MAD's zero-point and 300 K vibrations. The channel's edges are HSE06's at r²SCAN's lattice, with the valence edge raised as spin–orbit coupling raises r²SCAN's. The code is our DFT code, but for the channel's lattice and spin–orbit shift and the glass's ε∞, which are VASP's.", "check_against_measurements": {"summary": "This method failed its check, against internal photoemission from one group on 12 channels and photoemission from seven groups on silicon. Between channels, a change in the insulator's conduction edge over the channel's valence edge was 0.68 eV off (root mean square), where 0.5 was allowed and predicting no change gives 0.70. A change of insulator was 0.69 eV off for electrons, against 0.64, and 0.87 for holes, against 0.92. Without silica, both were about twice as far off as predicting no change. Against internal photoemission, the conduction edges of insulators other than silica lay 0.5 eV too low on silicon, on average, and 0.5 eV too high on germanium. Barriers for holes were 0.7 eV too high on average, and Al₂O₃'s and HfO₂'s on silicon 0.9 to 2.3 eV too high. Nine of the alloy channels weren't compared, SiGe among them. The channel's gap, which the barrier for electrons subtracts, is unchecked, as are the density, the permittivity and the bonds.", "properties": {}}, "caveats": ["The potential feels no long-range field, and it sets where the ions near the interface end up, and so the interface's dipole. Melting eight pairs again in r²SCAN moved their mean barriers by up to 0.7 eV, and the standard errors leave that out.", "A stack has a gap if r²SCAN gives it over 0.3 eV at its one k-point. The others are averaged in, and the mean is unsound if they are the majority.", "By our own rule, a cell is partly crystallised if its cations' strongest Bragg peak is over half a perfect crystal's. Glassy ones have 0.15 to 0.4 of it, and some lie between.", "The hybrid's gaps of these glasses can miss those of real films by about 2 eV either way. Silica's is 9.9 eV against a measured 8.9 (Afanas'ev and Stesmans, 2000)."], "against_photoemission": "This very pair wasn't compared. In the check's MgO on Si, the insulator's conduction edge over the channel's valence edge is 0.80 eV below one group's measured value, and the barrier for holes is 0.31 eV above what follows from that group's gap of the insulator. This design may miss by another amount.", "this_stack": {"electron_barrier_ev": 2.056, "hole_barrier_ev": 2.897, "r2scan_gap_at_one_k_point_ev": 1.271}, "mean_of_all_stacks": {"electron_barrier_ev": 1.665, "hole_barrier_ev": 3.286, "percent_with_a_gap": 90.0}, "partly_crystallised": false, "strongest_bragg_peak_of_the_cations": 0.177, "mean_atom_of_the_channel_faces": {"bonds_to_insulator_anions": 2.0, "bonds_to_insulator_cations": 0.125, "bonds_along_the_face": 0.0, "share_with_under_four_bonds": 0.0}, "largest_force_left_ev_angstrom": 0.06, "quench_ps": 14.1, "structure_from_learned_potential": {"lattice_angstrom": [[10.88, 0.0, 0.0], [0.0, 10.88, 0.0], [0.0, 0.0, 32.188]], "sites_fractional": [["Si", 0.0097, 0.0264, 0.4233], ["Si", 0.226, 0.2373, 0.4226], ["Si", 0.0104, 0.5328, 0.427], ["Si", 0.2369, 0.7225, 0.4263], ["Si", 0.5142, 0.0173, 0.4189], ["Si", 0.7264, 0.2329, 0.4209], ["Si", 0.5108, 0.5172, 0.415], ["Si", 0.7265, 0.7312, 0.416], ["Si", 0.1155, 0.3829, 0.3841], ["Si", 0.3687, 0.1284, 0.3806], ["Si", 0.125, 0.8745, 0.3862], ["Si", 0.3666, 0.6259, 0.3773], ["Si", 0.6256, 0.3744, 0.3784], ["Si", 0.873, 0.1293, 0.3794], ["Si", 0.6213, 0.8775, 0.3774], ["Si", 0.8775, 0.6269, 0.3786], ["Si", 0.0001, 0.2549, 0.3387], ["Si", 0.2472, 0.9967, 0.3397], ["Si", 0.003, 0.7555, 0.3389], ["Si", 0.244, 0.4954, 0.338], ["Si", 0.4972, 0.2494, 0.3377], ["Si", 0.7514, 0.0011, 0.3373], ["Si", 0.4964, 0.7504, 0.3368], ["Si", 0.753, 0.4996, 0.3373], ["Si", 0.125, 0.125, 0.2957], ["Si", 0.375, 0.375, 0.2957], ["Si", 0.125, 0.625, 0.2957], ["Si", 0.375, 0.875, 0.2957], ["Si", 0.625, 0.125, 0.2957], ["Si", 0.875, 0.375, 0.2957], ["Si", 0.625, 0.625, 0.2957], ["Si", 0.875, 0.875, 0.2957], ["Si", 0.0, 0.0, 0.2535], ["Si", 0.25, 0.25, 0.2535], ["Si", 0.0, 0.5, 0.2535], ["Si", 0.25, 0.75, 0.2535], ["Si", 0.5, 0.0, 0.2535], ["Si", 0.75, 0.25, 0.2535], ["Si", 0.5, 0.5, 0.2535], ["Si", 0.75, 0.75, 0.2535], ["Si", 0.125, 0.375, 0.2112], ["Si", 0.375, 0.125, 0.2112], ["Si", 0.125, 0.875, 0.2112], ["Si", 0.375, 0.625, 0.2112], ["Si", 0.625, 0.375, 0.2112], ["Si", 0.875, 0.125, 0.2112], ["Si", 0.625, 0.875, 0.2112], ["Si", 0.875, 0.625, 0.2112], ["Si", 0.0, 0.25, 0.169], ["Si", 0.25, 0.0, 0.169], ["Si", 0.0, 0.75, 0.169], ["Si", 0.25, 0.5, 0.169], ["Si", 0.5, 0.25, 0.169], ["Si", 0.75, 0.0, 0.169], ["Si", 0.5, 0.75, 0.169], ["Si", 0.75, 0.5, 0.169], ["Si", 0.125, 0.125, 0.1267], ["Si", 0.375, 0.375, 0.1267], ["Si", 0.125, 0.625, 0.1267], ["Si", 0.375, 0.875, 0.1267], ["Si", 0.625, 0.125, 0.1267], ["Si", 0.875, 0.375, 0.1267], ["Si", 0.625, 0.625, 0.1267], ["Si", 0.875, 0.875, 0.1267], ["Si", 0.0067, 0.9988, 0.0846], ["Si", 0.2515, 0.244, 0.0846], ["Si", 0.0055, 0.4978, 0.0864], ["Si", 0.2596, 0.7418, 0.0819], ["Si", 0.5008, 0.0003, 0.0836], ["Si", 0.7537, 0.2441, 0.0839], ["Si", 0.5071, 0.5007, 0.0824], ["Si", 0.7462, 0.7493, 0.0835], ["Si", 0.1376, 0.3815, 0.0443], ["Si", 0.373, 0.1188, 0.0402], ["Si", 0.1332, 0.8732, 0.0425], ["Si", 0.396, 0.6265, 0.0348], ["Si", 0.6326, 0.37, 0.0411], ["Si", 0.8846, 0.1225, 0.0413], ["Si", 0.6291, 0.8846, 0.0393], ["Si", 0.8732, 0.6125, 0.0452], ["Si", 0.9941, 0.2751, 0.0048], ["Si", 0.2736, 0.9696, 0.9955], ["Si", 0.9854, 0.7555, 0.0086], ["Si", 0.2929, 0.4657, 0.9991], ["Si", 0.4957, 0.2526, 0.0013], ["Si", 0.7873, 0.9763, 0.9974], ["Si", 0.5033, 0.7836, 0.9897], ["Si", 0.7775, 0.4729, 0.9975], ["O", 0.6667, 0.4325, 0.7551], ["O", 0.7543, 0.5083, 0.8567], ["Mg", 0.9757, 0.0182, 0.6266], ["Al", 0.7745, 0.8335, 0.7967], ["Mg", 0.8758, 0.2394, 0.784], ["Mg", 0.4831, 0.0278, 0.6382], ["O", 0.4321, 0.9386, 0.7793], ["O", 0.9232, 0.41, 0.7955], ["O", 0.6775, 0.553, 0.5158], ["O", 0.9414, 0.8581, 0.7927], ["Mg", 0.5496, 0.6402, 0.4854], ["Mg", 0.7529, 0.9107, 0.6666], ["O", 0.9009, 0.1374, 0.592], ["Al", 0.6056, 0.5965, 0.5644], ["O", 0.6207, 0.1237, 0.4299], ["O", 0.8821, 0.0337, 0.6806], ["Mg", 0.3484, 0.4271, 0.9097], ["O", 0.3453, 0.6466, 0.709], ["O", 0.1044, 0.1549, 0.6605], ["Mg", 0.6984, 0.1665, 0.9271], ["Mg", 0.2902, 0.6387, 0.5219], ["Mg", 0.4428, 0.1613, 0.5691], ["O", 0.4042, 0.4099, 0.708], ["Mg", 0.0763, 0.9665, 0.8257], ["Al", 0.7632, 0.6585, 0.7222], ["Mg", 0.145, 0.1374, 0.4974], ["O", 0.8596, 0.763, 0.9029], ["O", 0.7715, 0.768, 0.462], ["Al", 0.366, 0.0842, 0.7911], ["O", 0.8658, 0.8419, 0.9913], ["O", 0.5758, 0.9243, 0.6782], ["O", 0.2167, 0.9928, 0.5162], ["Mg", 0.6507, 0.058, 0.8223], ["O", 0.5215, 0.2492, 0.5189], ["Al", 0.2845, 0.503, 0.6888], ["O", 0.3083, 0.8898, 0.6868], ["Mg", 0.6333, 0.4886, 0.9025], ["O", 0.1675, 0.3246, 0.7979], ["O", 0.0398, 0.6298, 0.8204], ["O", 0.0084, 0.4946, 0.8943], ["O", 0.0944, 0.7515, 0.7321], ["O", 0.6238, 0.0511, 0.885], ["O", 0.2193, 0.004, 0.9491], ["Mg", 0.1644, 0.345, 0.5494], ["Mg", 0.4081, 0.7863, 0.5877], ["O", 0.3106, 0.7469, 0.4705], ["O", 0.7452, 0.0384, 0.52], ["O", 0.3402, 0.2489, 0.8985], ["O", 0.9484, 0.0114, 0.4692], ["Mg", 0.9814, 0.3375, 0.9205], ["Mg", 0.756, 0.3245, 0.8587], ["Mg", 0.3499, 0.9076, 0.4965], ["O", 0.304, 0.163, 0.7474], ["O", 0.2504, 0.4896, 0.8571], ["O", 0.566, 0.1719, 0.9682], ["Mg", 0.8963, 0.6127, 0.8692], ["Al", 0.2292, 0.7583, 0.7011], ["O", 0.9354, 0.5095, 0.4684], ["O", 0.5831, 0.7769, 0.946], ["Mg", 0.4771, 0.762, 0.6822], ["O", 0.2577, 0.4507, 0.6361], ["O", 0.0431, 0.3809, 0.5932], ["O", 0.6131, 0.6409, 0.7013], ["O", 0.4746, 0.5264, 0.8826], ["O", 0.3995, 0.8784, 0.8671], ["O", 0.3709, 0.1601, 0.6564], ["Mg", 0.2963, 0.8658, 0.9147], ["Mg", 0.4896, 0.2699, 0.6851], ["O", 0.8708, 0.7581, 0.5371], ["Mg", 0.248, 0.0657, 0.6961], ["O", 0.0389, 0.7078, 0.9653], ["O", 0.3718, 0.6756, 0.8153], ["O", 0.2631, 0.2053, 0.5727], ["O", 0.0967, 0.2368, 0.8835], ["Mg", 0.7611, 0.7214, 0.9506], ["Mg", 0.7264, 0.3217, 0.7108], ["O", 0.7213, 0.2226, 0.8113], ["Mg", 0.0874, 0.5211, 0.625], ["O", 0.4366, 0.4316, 0.7917], ["O", 0.7839, 0.3282, 0.5598], ["Mg", 0.0723, 0.4461, 0.832], ["Al", 0.8416, 0.7468, 0.5902], ["O", 0.4662, 0.4862, 0.4623], ["Mg", 0.1187, 0.595, 0.9275], ["O", 0.3775, 0.8654, 0.9759], ["Mg", 0.9109, 0.94, 0.7357], ["O", 0.9863, 0.9828, 0.8824], ["Mg", 0.2041, 0.6675, 0.8469], ["O", 0.7577, 0.2678, 0.4689], ["O", 0.2318, 0.077, 0.8225], ["Al", 0.1246, 0.7629, 0.6087], ["Mg", 0.0215, 0.8325, 0.9176], ["O", 0.8879, 0.3721, 0.9822], ["O", 0.4069, 0.9666, 0.5827], ["O", 0.9788, 0.6793, 0.6121], ["O", 0.6232, 0.3115, 0.898], ["Mg", 0.6107, 0.5521, 0.6465], ["O", 0.0619, 0.055, 0.7358], ["Mg", 0.8053, 0.9382, 0.8909], ["Mg", 0.3913, 0.3622, 0.4997], ["Mg", 0.8721, 0.1594, 0.5014], ["O", 0.0681, 0.2339, 0.9641], ["O", 0.171, 0.7491, 0.8991], ["O", 0.396, 0.3598, 0.9835], ["Mg", 0.8377, 0.6244, 0.4999], ["Mg", 0.5721, 0.2913, 0.7825], ["O", 0.6381, 0.3718, 0.6605], ["O", 0.5455, 0.4585, 0.5844], ["Mg", 0.229, 0.2582, 0.6327], ["Mg", 0.5653, 0.878, 0.8859], ["Mg", 0.2919, 0.3565, 0.7561], ["Al", 0.9335, 0.2808, 0.5722], ["O", 0.2936, 0.4673, 0.5377], ["Mg", 0.5004, 0.1908, 0.8804], ["O", 0.4858, 0.9787, 0.4671], ["Mg", 0.602, 0.1077, 0.4935], ["O", 0.2418, 0.4997, 0.9534], ["O", 0.1585, 0.4501, 0.7172], ["O", 0.1292, 0.6233, 0.4385], ["O", 0.7782, 0.0125, 0.9492], ["O", 0.8118, 0.8977, 0.6093], ["O", 0.8392, 0.7927, 0.7017], ["O", 0.2636, 0.2683, 0.4704], ["O", 0.727, 0.5437, 0.9562], ["O", 0.7558, 0.684, 0.7768], ["O", 0.48, 0.6879, 0.5387], ["O", 0.4818, 0.1631, 0.818], ["Al", 0.9753, 0.1422, 0.8692], ["Mg", 0.581, 0.0093, 0.7335], ["Mg", 0.2017, 0.1747, 0.9291], ["Mg", 0.1321, 0.1606, 0.7782], ["O", 0.2414, 0.7084, 0.5751], ["Mg", 0.8379, 0.8939, 0.5006], ["O", 0.1887, 0.8277, 0.8103], ["Mg", 0.9829, 0.6911, 0.686], ["O", 0.7042, 0.8723, 0.8435], ["Mg", 0.513, 0.5232, 0.7405], ["Al", 0.4001, 0.5267, 0.8344], ["O", 0.5924, 0.1908, 0.7276], ["Mg", 0.6542, 0.314, 0.604], ["Mg", 0.2408, 0.2531, 0.8478], ["Mg", 0.9907, 0.4333, 0.7379], ["O", 0.1195, 0.1296, 0.4338], ["Mg", 0.2298, 0.0172, 0.5755], ["Mg", 0.6733, 0.3687, 0.5157], ["O", 0.858, 0.2213, 0.8951], ["O", 0.729, 0.9609, 0.7655], ["O", 0.6106, 0.6324, 0.4272], ["O", 0.153, 0.6842, 0.6577], ["Mg", 0.373, 0.5215, 0.5955], ["O", 0.1116, 0.9198, 0.6071], ["O", 0.5957, 0.139, 0.6026], ["O", 0.8843, 0.5544, 0.7085], ["O", 0.9804, 0.1256, 0.8148], ["Al", 0.987, 0.147, 0.6979], ["Mg", 0.7459, 0.0525, 0.5817], ["O", 0.9055, 0.269, 0.722], ["Al", 0.3586, 0.8364, 0.8155], ["O", 0.4654, 0.6633, 0.627], ["Mg", 0.7722, 0.5106, 0.7961], ["Al", 0.0622, 0.7503, 0.7852], ["O", 0.7143, 0.6482, 0.6005], ["O", 0.0203, 0.2419, 0.524]]}, "structure_after_r2scan": {"lattice_angstrom": [[10.88, 0.0, 0.0], [0.0, 10.88, 0.0], [0.0, 0.0, 32.188]], "sites_fractional": [["Si", 0.0107, 0.0241, 0.426], ["Si", 0.2238, 0.2322, 0.424], ["Si", 0.0079, 0.5286, 0.4265], ["Si", 0.2337, 0.7173, 0.4249], ["Si", 0.5131, 0.0181, 0.4184], ["Si", 0.7297, 0.2289, 0.423], ["Si", 0.5075, 0.514, 0.4157], ["Si", 0.723, 0.729, 0.4166], ["Si", 0.1147, 0.3783, 0.3847], ["Si", 0.3664, 0.1277, 0.3806], ["Si", 0.124, 0.874, 0.3868], ["Si", 0.3654, 0.622, 0.3767], ["Si", 0.6267, 0.3715, 0.3802], ["Si", 0.8754, 0.1263, 0.3808], ["Si", 0.6206, 0.8768, 0.3777], ["Si", 0.8757, 0.6266, 0.379], ["Si", 0.9992, 0.2525, 0.3387], ["Si", 0.2459, 0.9955, 0.3395], ["Si", 0.0019, 0.7544, 0.339], ["Si", 0.2416, 0.4925, 0.3378], ["Si", 0.4975, 0.249, 0.3381], ["Si", 0.7514, 0.0009, 0.3376], ["Si", 0.4958, 0.7489, 0.3368], ["Si", 0.7513, 0.4985, 0.3378], ["Si", 0.125, 0.125, 0.2957], ["Si", 0.375, 0.375, 0.2957], ["Si", 0.125, 0.625, 0.2957], ["Si", 0.375, 0.875, 0.2957], ["Si", 0.625, 0.125, 0.2957], ["Si", 0.875, 0.375, 0.2957], ["Si", 0.625, 0.625, 0.2957], ["Si", 0.875, 0.875, 0.2957], ["Si", 0.0, 0.0, 0.2535], ["Si", 0.25, 0.25, 0.2535], ["Si", 0.0, 0.5, 0.2535], ["Si", 0.25, 0.75, 0.2535], ["Si", 0.5, 0.0, 0.2535], ["Si", 0.75, 0.25, 0.2535], ["Si", 0.5, 0.5, 0.2535], ["Si", 0.75, 0.75, 0.2535], ["Si", 0.125, 0.375, 0.2112], ["Si", 0.375, 0.125, 0.2112], ["Si", 0.125, 0.875, 0.2112], ["Si", 0.375, 0.625, 0.2112], ["Si", 0.625, 0.375, 0.2112], ["Si", 0.875, 0.125, 0.2112], ["Si", 0.625, 0.875, 0.2112], ["Si", 0.875, 0.625, 0.2112], ["Si", 0.0, 0.25, 0.169], ["Si", 0.25, 0.0, 0.169], ["Si", 0.0, 0.75, 0.169], ["Si", 0.25, 0.5, 0.169], ["Si", 0.5, 0.25, 0.169], ["Si", 0.75, 0.0, 0.169], ["Si", 0.5, 0.75, 0.169], ["Si", 0.75, 0.5, 0.169], ["Si", 0.125, 0.125, 0.1267], ["Si", 0.375, 0.375, 0.1267], ["Si", 0.125, 0.625, 0.1267], ["Si", 0.375, 0.875, 0.1267], ["Si", 0.625, 0.125, 0.1267], ["Si", 0.875, 0.375, 0.1267], ["Si", 0.625, 0.625, 0.1267], ["Si", 0.875, 0.875, 0.1267], ["Si", 0.0047, 0.0005, 0.0847], ["Si", 0.25, 0.2453, 0.0849], ["Si", 0.0039, 0.4992, 0.0867], ["Si", 0.2581, 0.7433, 0.0822], ["Si", 0.4989, 0.0013, 0.0841], ["Si", 0.7526, 0.2456, 0.0842], ["Si", 0.5056, 0.5017, 0.0829], ["Si", 0.745, 0.7507, 0.0839], ["Si", 0.1354, 0.3831, 0.045], ["Si", 0.3706, 0.1198, 0.041], ["Si", 0.1302, 0.8743, 0.0429], ["Si", 0.3929, 0.6275, 0.0355], ["Si", 0.6309, 0.372, 0.0421], ["Si", 0.8821, 0.1241, 0.0412], ["Si", 0.6271, 0.886, 0.0401], ["Si", 0.871, 0.6143, 0.0458], ["Si", 0.9922, 0.278, 0.0056], ["Si", 0.2705, 0.9717, 0.9966], ["Si", 0.9823, 0.7569, 0.0089], ["Si", 0.2897, 0.4672, 0.9999], ["Si", 0.4935, 0.2543, 0.0027], ["Si", 0.7831, 0.9773, 0.9979], ["Si", 0.4994, 0.7851, 0.9915], ["Si", 0.7747, 0.4752, 0.9986], ["O", 0.6556, 0.434, 0.7551], ["O", 0.7491, 0.509, 0.8566], ["Mg", 0.9656, 0.0109, 0.6244], ["Al", 0.7652, 0.8358, 0.7965], ["Mg", 0.8673, 0.2408, 0.7827], ["Mg", 0.4764, 0.0271, 0.6381], ["O", 0.4266, 0.9393, 0.7808], ["O", 0.9167, 0.4128, 0.793], ["O", 0.6769, 0.5438, 0.5162], ["O", 0.9317, 0.8609, 0.7927], ["Mg", 0.556, 0.6402, 0.4855], ["Mg", 0.7422, 0.9103, 0.6658], ["O", 0.9007, 0.1228, 0.5836], ["Al", 0.6027, 0.5895, 0.5636], ["O", 0.6204, 0.1223, 0.4304], ["O", 0.8699, 0.0359, 0.6783], ["Mg", 0.3414, 0.4303, 0.9093], ["O", 0.334, 0.6389, 0.7109], ["O", 0.0957, 0.1493, 0.6597], ["Mg", 0.6922, 0.1675, 0.9273], ["Mg", 0.2891, 0.6382, 0.5209], ["Mg", 0.4353, 0.1549, 0.5686], ["O", 0.3836, 0.404, 0.7111], ["Mg", 0.0666, 0.9697, 0.8246], ["Al", 0.7498, 0.6633, 0.7218], ["Mg", 0.1617, 0.1532, 0.5053], ["O", 0.8543, 0.7638, 0.9035], ["O", 0.7586, 0.7591, 0.4644], ["Al", 0.3573, 0.0828, 0.7916], ["O", 0.8624, 0.8437, 0.9925], ["O", 0.5666, 0.9249, 0.6785], ["O", 0.2098, 0.9913, 0.5161], ["Mg", 0.6438, 0.0598, 0.8215], ["O", 0.5204, 0.2462, 0.5199], ["Al", 0.2725, 0.499, 0.6877], ["O", 0.3015, 0.8863, 0.6901], ["Mg", 0.6278, 0.4909, 0.9024], ["O", 0.1642, 0.329, 0.7965], ["O", 0.0311, 0.6334, 0.8208], ["O", 0.0016, 0.4969, 0.8948], ["O", 0.0838, 0.7485, 0.732], ["O", 0.6161, 0.0551, 0.8847], ["O", 0.2177, 0.0074, 0.9503], ["Mg", 0.1567, 0.3572, 0.5529], ["Mg", 0.4039, 0.7846, 0.5867], ["O", 0.3056, 0.7445, 0.4691], ["O", 0.7367, 0.0282, 0.5202], ["O", 0.3349, 0.2525, 0.8989], ["O", 0.9406, 0.0, 0.4697], ["Mg", 0.9771, 0.3397, 0.9206], ["Mg", 0.7509, 0.3251, 0.8594], ["Mg", 0.3351, 0.9092, 0.4907], ["O", 0.295, 0.1581, 0.7473], ["O", 0.2432, 0.4922, 0.8575], ["O", 0.5644, 0.1737, 0.9698], ["Mg", 0.8903, 0.6142, 0.8688], ["Al", 0.2203, 0.7535, 0.7016], ["O", 0.9335, 0.5059, 0.4682], ["O", 0.5773, 0.7762, 0.9478], ["Mg", 0.4644, 0.7636, 0.6824], ["O", 0.261, 0.4418, 0.635], ["O", 0.0388, 0.3694, 0.5991], ["O", 0.5994, 0.6435, 0.702], ["O", 0.4681, 0.5311, 0.8837], ["O", 0.3915, 0.8802, 0.8673], ["O", 0.3609, 0.1573, 0.6556], ["Mg", 0.2904, 0.8673, 0.9151], ["Mg", 0.4747, 0.2698, 0.6851], ["O", 0.8695, 0.7498, 0.5384], ["Mg", 0.2403, 0.0619, 0.695], ["O", 0.035, 0.7089, 0.9656], ["O", 0.3645, 0.6774, 0.8157], ["O", 0.2529, 0.2015, 0.5689], ["O", 0.0917, 0.2386, 0.8841], ["Mg", 0.7553, 0.7223, 0.9508], ["Mg", 0.7123, 0.3241, 0.7102], ["O", 0.715, 0.2246, 0.8119], ["Mg", 0.0774, 0.4981, 0.6385], ["O", 0.4336, 0.4315, 0.7943], ["O", 0.7794, 0.3276, 0.5644], ["Mg", 0.0646, 0.4493, 0.8296], ["Al", 0.8346, 0.7416, 0.5912], ["O", 0.4639, 0.4878, 0.4633], ["Mg", 0.1142, 0.596, 0.9274], ["O", 0.373, 0.8661, 0.9781], ["Mg", 0.8977, 0.944, 0.7351], ["O", 0.981, 0.9847, 0.8826], ["Mg", 0.1957, 0.6703, 0.8466], ["O", 0.7609, 0.2571, 0.4717], ["O", 0.2223, 0.08, 0.8225], ["Al", 0.117, 0.7524, 0.6083], ["Mg", 0.0161, 0.8336, 0.9171], ["O", 0.8852, 0.3748, 0.9841], ["O", 0.3997, 0.9654, 0.5844], ["O", 0.9673, 0.6771, 0.616], ["O", 0.6179, 0.314, 0.899], ["Mg", 0.5989, 0.555, 0.6464], ["O", 0.0442, 0.06, 0.7365], ["Mg", 0.8006, 0.9391, 0.8907], ["Mg", 0.3919, 0.364, 0.5016], ["Mg", 0.8768, 0.1444, 0.5063], ["O", 0.0669, 0.2391, 0.9648], ["O", 0.1661, 0.7508, 0.8995], ["O", 0.3921, 0.3604, 0.9858], ["Mg", 0.8362, 0.6167, 0.5011], ["Mg", 0.5683, 0.2928, 0.7829], ["O", 0.6192, 0.3738, 0.6614], ["O", 0.5365, 0.4574, 0.5849], ["Mg", 0.2189, 0.253, 0.6309], ["Mg", 0.5582, 0.8826, 0.8847], ["Mg", 0.3047, 0.3421, 0.761], ["Al", 0.9304, 0.2772, 0.5733], ["O", 0.2892, 0.4683, 0.538], ["Mg", 0.4945, 0.1962, 0.8795], ["O", 0.4791, 0.9795, 0.4662], ["Mg", 0.5994, 0.1049, 0.4936], ["O", 0.2381, 0.502, 0.9543], ["O", 0.1175, 0.4635, 0.7], ["O", 0.1264, 0.6192, 0.438], ["O", 0.7712, 0.012, 0.9496], ["O", 0.8014, 0.8935, 0.609], ["O", 0.8282, 0.7968, 0.7023], ["O", 0.2707, 0.2684, 0.4703], ["O", 0.7231, 0.544, 0.9571], ["O", 0.7448, 0.6865, 0.7768], ["O", 0.4798, 0.6833, 0.5386], ["O", 0.4708, 0.1677, 0.8176], ["Al", 0.9701, 0.1444, 0.8697], ["Mg", 0.5705, 0.0106, 0.7333], ["Mg", 0.1982, 0.1776, 0.9294], ["Mg", 0.1231, 0.164, 0.7774], ["O", 0.2368, 0.7088, 0.5736], ["Mg", 0.8311, 0.8848, 0.5017], ["O", 0.1801, 0.8297, 0.8101], ["Mg", 0.9714, 0.6917, 0.6846], ["O", 0.6983, 0.8734, 0.844], ["Mg", 0.4997, 0.5253, 0.7402], ["Al", 0.394, 0.5303, 0.8354], ["O", 0.5795, 0.1927, 0.7281], ["Mg", 0.6414, 0.3137, 0.6051], ["Mg", 0.2339, 0.2554, 0.8479], ["Mg", 0.9711, 0.4361, 0.7334], ["O", 0.1182, 0.1277, 0.4384], ["Mg", 0.2221, 0.0041, 0.5757], ["Mg", 0.6769, 0.3601, 0.5169], ["O", 0.8532, 0.2226, 0.8963], ["O", 0.7178, 0.9649, 0.7665], ["O", 0.6068, 0.6301, 0.4261], ["O", 0.1514, 0.6831, 0.6573], ["Mg", 0.3655, 0.5254, 0.5953], ["O", 0.1026, 0.9107, 0.6075], ["O", 0.5892, 0.1369, 0.6029], ["O", 0.8648, 0.5577, 0.7068], ["O", 0.9728, 0.1316, 0.8155], ["Al", 0.9755, 0.1472, 0.6962], ["Mg", 0.7364, 0.047, 0.581], ["O", 0.8917, 0.2696, 0.7199], ["Al", 0.35, 0.8374, 0.8156], ["O", 0.4539, 0.6653, 0.6282], ["Mg", 0.7635, 0.5123, 0.7953], ["Al", 0.0522, 0.7529, 0.7849], ["O", 0.7053, 0.6454, 0.6008], ["O", 0.0189, 0.2516, 0.5248]]}, "definitions": "The barrier for holes is the channel's valence edge less the insulator's, and that for electrons is the insulator's conduction edge less the channel's. By our own rule, the glass's valence edge passes over one filled level for every 20 anions, which in oxides usually puts it 0.2 to 0.7 eV under the highest, and with nitrogen can put it further. Its conduction edge passes over up to as many empty levels that are spread over fewer than ten atoms.", "run_times": ["r²SCAN and HSE06 on the channel's crystal in our DFT code (8 atoms): 26 s on 16 vCPUs (Intel Xeon).", "melt, quench and vibrations of the glass with PET-MAD, 6 runs (126 atoms): 2,616 to 4,400 s each on 4 vCPUs (AMD EPYC).", "r²SCAN relaxation of the glass in our DFT code, 6 runs (126 atoms): 61 to 354 s each on 16 vCPUs (AMD EPYC, Intel Xeon).", "levels of the glass in our DFT code, once with HSE06 and twice with dielectric-dependent PBE0, 6 runs (126 atoms): 252 to 393 s each on 16 vCPUs (AMD EPYC, Intel Xeon).", "melt and quench of the insulator on the channel with PET-MAD, 10 runs (251 atoms): 1,378 to 1,788 s each on 16 vCPUs (AMD EPYC).", "r²SCAN relaxation of the stack in our DFT code, 10 runs (251 atoms): 93 to 229 s each on 16 vCPUs (AMD EPYC, Intel Xeon)."]}